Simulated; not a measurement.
{"formula": "Cs2IBr", "space_group": "R-3m", "property": "electric field gradients and quadrupole couplings", "method": {"name": "r²SCAN+rVV10", "program": "dft", "known_error": "In our tests on 74 crystals, 83 quadrupole couplings of various elements lay typically 10% from the measured ones, and within 25% four times in five, though small ones can be far off."}, "notes": ["The gradients are for atoms at rest. Vzz is the tensor's principal value of largest size. A coupling is the size of eQVzz/h, for the isotope's tabulated quadrupole moment Q (Stone, IAEA, INDC(NDS)-0833, 2021).", "Spin–orbit coupling is left out, which can move the gradients at and beside I. In our tests it moved some heavy elements' by next to nothing, and Bi's in Bi₂Se₃ by over half.", "The remaining notes are on the crystal's structure and ground state.", "The gap of a halide in r²SCAN+rVV10 is typically 25 to 35% too narrow, by our tests.", "With spin–orbit coupling a gap in r²SCAN+rVV10 is usually too narrow, so it needn't be nearer the real one than the gap without."], "values": {"sites": {"Cs": {"Vzz_1e21_V_per_m2": 0.22, "asymmetry": 0.0, "isotope": "133Cs", "quadrupole_coupling_size_MHz": 0.018, "highest_NQR_line_MHz": 0.004}, "I": {"Vzz_1e21_V_per_m2": 1.67, "asymmetry": 0.0, "isotope": "127I", "quadrupole_coupling_size_MHz": 27.7, "highest_NQR_line_MHz": 8.31}, "Br": {"Vzz_1e21_V_per_m2": -0.84, "asymmetry": 0.0, "Vzz_axis": "along c", "isotope": "79Br", "quadrupole_coupling_size_MHz": 6.25, "highest_NQR_line_MHz": 3.12}}}, "structure": {"cell": {"a": 5.262, "c": 25.794}, "sites": [["Cs", "6c", 0, 0, 0.244], ["I", "3a", 0, 0, 0], ["Br", "3b", 0, 0, 0.5]], "relaxed_in": "r²SCAN+rVV10", "starting_structure": "a calculated one from the Alexandria database"}, "ground_state": {"method": "r²SCAN+rVV10", "program": "dft", "energy_above_hull_meV_per_atom": 45, "magnetic_order": "none"}, "notes_on_the_results": {"notes": ["By Löwdin's projections, Br's p orbital along the axis of Vzz holds 1.83 electrons, and the two across it 1.82 each on average. These counts move charge from anions to cations, so they compare only between sites with like neighbours, and to about 0.03 electron. In our tests an imbalance of under 0.2 electron followed the gradient poorly."]}, "run_times": {"this_property": ["r²SCAN+rVV10 single point with electric field gradients (4 atoms, 196 k-points): 5 s on 4 vCPUs (AMD EPYC).", "r²SCAN+rVV10 single point (4 atoms, 196 k-points): 5 s on 4 vCPUs (AMD EPYC).", "Together these used 40 vCPU-seconds."]}}